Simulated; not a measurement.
{"formula": "MgCd3O4", "space_group": "P-43m", "property": "point defect", "of": {"defect": "Al on Mg's site"}, "method": {"name": "HSE06 supercell at one k-point, with the atoms held where r²SCAN left them after a search in PBEsol, and corrected for its size", "program": "VASP 6.6.1, with our DFT code for the band gap and the permittivities, and pydefect 0.10.1 for the correction"}, "notes": ["Charges from +1 to −1 were calculated, in a supercell of 64 atoms whose images lie 9.9 Å apart. There, at one mean-value k-point, away from Γ, VASP relaxed nine defect structures with PBEsol, and then, with r²SCAN, the best at each charge that the defect held. A relaxation stops, often at its first step in the second functional, once it is predicted to gain under 4 meV more in the first or 8 meV in the second, and that gain is counted. One that runs out of steps may have up to 50 meV left. The size correction (after Kumagai and Oba) uses a static permittivity of 9.4.", "Only the nearest neighbours are listed, so longer bonds may be left out.", "A shallow level's depth isn't the hybrid's own, since the model takes its mass and permittivity from the study in r²SCAN.", "The remaining notes are on the crystal's structure and ground state.", "The gap of an oxide of Zn, Cd, In or tetravalent Sn in r²SCAN is often half the real one."], "caution": "Some of these results are doubtful; see the notes after them.", "values": {"host_band_gap_eV": 1.83, "stable_charges": [1, 0], "transition_levels": [{"charges": "+1/0", "above_valence_band_eV": 1.8, "below_conduction_band_eV": 0.03, "kind": "shallow donor"}]}, "structure": {"cell": {"a": 4.938}, "sites": [["Mg", "1a", 0, 0, 0], ["Cd", "3c", 0, 0.5, 0.5], ["O", "4e", 0.2315, 0.2315, 0.2315]], "relaxed_in": "r²SCAN", "starting_structure": "a calculated one from the Alexandria database"}, "ground_state": {"method": "r²SCAN", "program": "our DFT code", "energy_above_hull_meV_per_atom": 110, "magnetic_order": "none"}, "notes_on_the_results": {"notes": ["VASP then ran HSE06 on two of the defect's structures and on the perfect cell, with the atoms held. Those are the states that were stable in r²SCAN or might become so, and the hybrid hasn't tested any other charge. The valence-band top is the perfect cell's highest level, moved by r²SCAN's step from its k-point to the true top, and the gap of 1.8 eV is HSE06's by our DFT code.", "As the Fermi level rises through the gap, the defect's charge goes from +1 to 0. (+1/0) is shallow: no deeper state of its electron was found, and a hydrogen-like model with a calculated band mass of 0.19 free-electron masses binds it by roughly 0.029 eV. No negative state was found to be stable in the gap.", "Counting from the valence-band top, the study from r²SCAN's energies, in the same gap, has (+1/0) shallow, about 0.029 eV from the conduction-band bottom by a hydrogen-like model.", "At a charge of +1, it has 4 O at 1.79 Å, where Mg had 4 O at 1.98 Å.", "In HSE06 some of the charge is in a band at a charge of 0, so that state is left out.", "At a charge of −1 the extra electrons spread widely from each of the search's usual starting structures that settled in PBEsol, whose conduction band lies too low. So three distorted starting structures were relaxed again at a k-point where that band lies 1.30 eV higher. None gave a settled structure with those electrons localised in the gap. A DX centre isn't ruled out.", "These further numbers aren't settled. A state at a charge of 0 isn't counted, since some of the charge is in a band. If it is counted, then by HSE06's own states, at +1 and 0, (+1/0) lies 0.44 eV inside the conduction band. The energy of so spread an electron depends on the cell. At its one k-point, the perfect crystal's lowest empty level lies 0.82 eV above the conduction-band bottom, and the electron gains up to 0.14 eV by exchange with itself.", "The remaining notes are on the crystal's structure and ground state.", "Another structure of this formula, one built by analogy with a form of CaCd₃O₄, in space group Cmmm, lies 49 meV per atom below the crystal."], "on_the_method": {"known_error": "Twenty donors' levels were 0.13 eV from measured ones on average, but the eight deeper than 0.1 eV were 0.3 off and the worst 1.2."}}, "run_times": {"this_property": ["Our DFT code, r²SCAN single point (8 atoms, 5×5×5 k-mesh): 4 s on 4 vCPUs (AMD EPYC 9R45).", "Our DFT code, HSE06 single point (8 atoms, 128 k-points): 15 s on 16 vCPUs (AMD EPYC).", "Our DFT code, HSE06 single point with band energies (8 atoms, 128 k-points, bands at 1 k-point): 24 s on 16 vCPUs (AMD EPYC).", "Our DFT code, r²SCAN single point with band energies (8 atoms, 256 k-points, bands at 4 k-points): 8 s on 4 vCPUs (AMD EPYC).", "Our DFT code, r²SCAN DFPT Γ-point phonons, permittivity and Born charges with their ground state (8 atoms, 256 k-points, further k-points of its own for the field's response): 47 s on 16 vCPUs (AMD EPYC).", "pydefect, finite-size charge corrections, 9 runs: 2 s each on 4 vCPUs, summing to 18 s.", "Its runs, timed or not, include those on the perfect crystal, and the semilocal search for the defect's structures."]}}